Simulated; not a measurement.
{"formula": "CdCr2S4", "space_group": "Fd-3m", "property": "relaxed structure and ground state", "method": {"name": "rVV10", "program": "VASP 6.6.1", "in_general": "The crystal is relaxed with density functional theory in VASP, a plane-wave PAW code, using rVV10, a nonlocal van der Waals functional, with spin. DFT starts from a learned potential's guess (PET-MAD or PET-OMat) where that lies near the starting structure, and from the starting structure too where the guess goes far. A few collinear magnetic orders are tried wherever a moment survives, and the relaxation keeps the starting symmetry unless such an order lowers it. All this is at 0 K, for perfectly ordered crystals, without zero-point energy, spin–orbit coupling or a Hubbard U. VASP gives the energies, forces and stresses, and our own optimiser moves the atoms and the cell, with the stress corrected for the finite cutoff.", "caveats": ["This functional's exchange is a GGA's, which makes a magnetic insulator's gap far too narrow, or closes it. In our test rev-vdW-DF2 gave NiCl₂ 1.0 eV, where HSE06 gave 4.2."]}, "notes": ["This functional's exchange is a GGA's, which makes a magnetic insulator's gap far too narrow, or closes it. In our test rev-vdW-DF2 gave NiCl₂ 1.0 eV, where HSE06 gave 4.2."], "caution": "Some of these results are doubtful; see the notes after them.", "structure": {"origin_choice": 2, "cell": {"a": 10.357}, "sites": [["Cd", "8a", 0.125, 0.125, 0.125], ["Cr", "16d", 0.5, 0.5, 0.5], ["S", "32e", 0.2656, 0.2656, 0.2656]], "relaxed_in": "rVV10", "starting_structure": "a measured one from the Crystallography Open Database", "before_relaxation": {"space_group": "Fd-3m", "origin_choice": 2, "cell": {"a": 10.217}, "sites": [["Cd", "8a", 0.125, 0.125, 0.125], ["Cr", "16d", 0.5, 0.5, 0.5], ["S", "32e", 0.2643, 0.2643, 0.2643]]}}, "values": {"volume_Å3_per_atom": 19.84, "density_g_per_cm3": 4.12, "formation_energy_eV_per_atom": -0.747, "band_gap_eV": 0.51, "least_direct_gap_eV": 0.86, "magnetic_order": "ferromagnetic", "net_spin_moment_μB_per_formula_unit": 6.0, "largest_atomic_spin_moment_μB": 2.7}, "measured": ["Measured at an unlisted temperature: a = 10.217 Å (Physik (Berlin) 180, 244, 1992; COD 1541138). The relaxed volume is 4.2% larger. In the measured cell, the relaxed fractional coordinates put every atom within 0.03 Å of its measured place."], "notes_on_the_results": {"notes": ["Relaxed CdCr₂S₄: space group Fd-3m, 14 atoms in the primitive cell, 19.84 Å³ per atom, 4.12 g/cm³", "Neighbours: Cd has 4 S at 2.52 Å [CdS₄ tetrahedron]. Cr has 6 S at 2.44 Å [CrS₆ octahedron, angles 82 to 98°]. S has 3 Cr at 2.44 Å and 1 Cd at 2.52 Å. The shortest Cr–Cr distance is 3.66 Å.", "Formation energy: −0.747 eV per atom, from hcp Cd (space group P6_3/mmc), antiferromagnetic bcc Cr (space group Im-3m) and orthorhombic S₈ (space group Fddd).", "Magnetism: undecided, since the lowest states are too close to rank with confidence. One has opposed spins and no net moment, and the results here are for another, which is ferromagnetic, with a net moment of 6.00 μB per formula unit (μ₀M = 0.504 T). The moments within atomic spheres, whose radii are about 0.4 of each atom's shortest bond and so grow with it, are Cr 2.70, S −0.04 μB.", "This is the lowest state found from seven collinear starts. On the structure relaxed from parallel spins, rougher runs with fewer k-points give the states these energies in meV per Cr, by the share of Cr–Cr pairs that are opposed: parallel, 0; 1/4 at 3.66 Å and half at 6.34 Å, +3.3; 1/3 at 3.66 Å and 2/3 at 6.34 Å, +4.0; 2/3 at 3.66 Å and 1/3 at 6.34 Å, +21. With each relaxed and with the full k-points, the best other state lies 1.8 meV per Cr higher. The gap depends on the order: in rVV10 and on the same k-points, the other state, with opposed spins and no net moment, has a gap that is 0.62 eV wider. The list leaves out further states, from +23 up.", "Band gap (rVV10): 0.51 eV, from the top of the valence bands at a point near k = (0.61, 0.61, 0) in the majority spin to the bottom of the conduction bands at Γ in the other. The least direct gap within one spin is 0.86 eV, at Γ. Here k is in the reciprocal axes of the conventional cell."]}, "run_times": {"this_calculation": ["VASP, rVV10 single point, 7 runs (14 atoms): from 24 s (3×3×3 k-mesh, light settings) to 85 s (4×4×4 k-mesh, spin-polarised) on 16 vCPUs, summing to 6.4 min.", "VASP, rVV10 single point, 4 runs (28 atoms, 32 k-points, spin-polarised): from 2.6 min (light settings) to 5.5 min on 32 vCPUs, summing to 18 min.", "The learned potential PET-OMat, finite-difference Hessian to precondition DFT's relaxation, 2 runs: 9 s (14 atoms) and 14 s (28 atoms) on 4 vCPUs.", "VASP, rVV10 relaxation (14 atoms, 4×4×4 k-mesh, spin-polarised, 3 steps): 4.8 min on 16 vCPUs (Intel Xeon).", "VASP, rVV10 relaxation (28 atoms, 16 k-points, spin-polarised, 4 steps): 11 min on 32 vCPUs (AMD EPYC).", "VASP, rVV10 single point with band energies (14 atoms, 4×4×4 k-mesh, bands at 43 k-points, spin-polarised): 6.4 min on 16 vCPUs (AMD EPYC).", "Together these used 20 vCPU-hours."]}}